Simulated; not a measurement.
{"fragment": "Ru(Me-amd)2(CO)2", "formula": "RuC10H18N4O2", "covered_by": "CO*, 10 in the cell, or 5.9 a nm²", "abbreviations": {"Me-amd": "N,N'-dimethylacetamidinate, C4H9N2"}, "face": "Ru(10-15)", "about": "Part of a network of reactions for the thermal atomic layer deposition of Ru on itself. The slab was cut from the crystal at rev-vdW-DF2's lattice (a = 2.711, c = 4.276 Å), and is 7.2 Å thick, with its lowest 50% of atoms held. It has narrow (0001) terraces, between steps of both close-packed sorts. In rev-vdW-DF2's tests of this slab with Cl, CO and an adatom, a finer k-mesh than the energies' moved an energy of adsorption by up to 0.01 eV (0.6%), a wider cell (where the site was the same) by 0.01 eV (0.6%), and more held layers by 0.13 eV (7.0%), where the percentages are of those energies' mean size.", "method": "Plane-wave PAW DFT in our DFT code. rev-vdW-DF2 made the structures and vibrations, from starts that learned potentials proposed, and r²SCAN+rVV10, optB88-vdW and RPBE are single points on those structures. optB88-vdW is close kin to rev-vdW-DF2, so their agreement shows little. RPBE has no dispersion, so it binds large fragments too weakly, to the slab and to each other. A star marks what is adsorbed. Energies are electronic, with no zero-point energy unless they say so. PET-MAD ran with D3 dispersion. The slab is Ru100, with its lowest 50 atoms held, in a cell of 1.69 nm² by 25 Å, with a dipole correction. Its k-mesh is 2×2 shifted for structures and 2×2 shifted for energies, which are extrapolated from a Gaussian smearing of 0.2 eV. Each energy had a search for lower electronic states. rev-vdW-DF2's also tested for a magnet, and the other methods have spin only where it found one. In a bond or a structure the slab's atoms are marked (s) and the layer's (l), and z is from the slab's highest atom under the layer alone. Atoms count as bonded within 1.22 times the sum of their covalent radii plus 0.1 Å, and hollows of different stacking aren't told apart. Wavenumbers are with the slab held still, so by the reduced mass the stretch of a bond to one of its atoms is too low, by up to about half where that atom is much the lighter. The layer is held still too, so the stretch of a heavy atom's bond to one of its light atoms can be several times too low. The layer's copies are spectators, and whatever the equation names is added to them. Every structure has that same count, which stay whole on the slab but are arranged anew, and its energy is taken against the layer alone, as its own search arranged it, which needn't be the lowest way. What is added can squeeze the spectators into the rest of a small cell, which can cost more than on a wide face at this coverage. Only a metal atom that is added, bare or in a complex, may bond to spectators, and not if one of its ligands is their like. Any other bond to one counts as another species, and so as another step. Whether such a layer would form, or last at a process's temperature, isn't tested here.", "the_layer_alone_in_rev-vdW-DF2": {"copies_by_their_bonds": {"C to 2 Ru": 10}}, "known_errors": ["Against 9 binding energies of H, O and small molecules on Ru, Rh and Ir, derived from measurements, the mean absolute error was 0.33 eV (29% of the mean size) in rev-vdW-DF2, 0.49 (43%) in r²SCAN+rVV10, 0.33 (29%) in optB88-vdW and 0.29 (25%) in RPBE. In rev-vdW-DF2, all of them were too strong. RPBE's error is mostly that of NH₃ and two alkanes, which it binds too weakly or not at all. In rev-vdW-DF2, 7 differences between them of over 0.2 eV (0.61 on average) were 25% off, and 100% had the right sign. So rev-vdW-DF2 missed our pass mark (0.2 eV and 25%, with differences under 50% off and 85% right in sign). Trends between faces are barely tested. No measured case had a halogen, a precursor or a large ligand, or was on Mo or a compound.", "In all 26 whole reactions that were checked against tabulated enthalpies (of metal halides, carbonyls and RuO₄), all four methods put the way from the gaseous precursor to the film too far uphill, by a mean 1.6 to 1.9 eV a molecule (47% to 57% of the mean size). Their spread doesn't show this error, and how it's shared among the steps is unknown.", "That check is of clean faces. Among spectators only two values were checked, water's binding among O on Ru and CO's barrier to burning among O on Rh (with 0.44 of a layer, against the measured 0.5), and the mean absolute error was 0.18 eV (20% of the mean size) in rev-vdW-DF2, 0.33 (37%) in r²SCAN+rVV10, 0.18 (21%) in optB88-vdW and 0.27 (30%) in RPBE. These are too few for a pass.", "A lower arrangement may exist. A fragment that is no step's reactant has seldom had such a start.", "Of 161 random states and tops on covered faces, a search twice as long from another seed found one lower by over 0.1 eV for 29 (18%), by 1.12 eV at most, and only a higher one for 25. It found one for 1 of the 2 that had none.", "In 14 random cases with no spin in the narrower cells, VASP's r²SCAN+rVV10 gave the saddles' heights over their two ends within 0.008 eV of this program's on average (1.0% of their mean size), and 0.04 eV at worst."], "search": "The learned potential PET-MAD relaxed 56 starts, and then 48 changes to the lowest. The starts brought the free molecule down onto the layer or into a hole in it, or took its poses from the clean face, so a lower form may lie behind a barrier. One more had DFT's state on the clean face, held while the spectators settled. Some were set aside, as it broke up (2 starts). Another learned potential relaxed the lowest again. DFT relaxed 6 of the proposed structures.", "reaction": "Ru(Me-amd)2(CO)2(g) → Ru(Me-amd)2(CO)2*", "its_energy_eV": {"covered": {"rev-vdW-DF2": -5.19, "r²SCAN+rVV10": -6.19, "optB88-vdW": -4.94, "RPBE": 0.66, "range": "6.85 eV, 161% of their mean size (1.25 eV without RPBE)", "signs": "differ, but only by RPBE's"}, "clean": {"rev-vdW-DF2": -5.67, "r²SCAN+rVV10": -6.44, "optB88-vdW": -5.54, "RPBE": -1.88}}, "rise_from_the_clean_face_eV": {"rev-vdW-DF2": 0.48, "r²SCAN+rVV10": 0.25, "optB88-vdW": 0.6, "RPBE": 2.54, "range": "2.29 eV, 237% of their mean size (0.35 eV without RPBE)", "signs": "agree"}, "in_rev-vdW-DF2": {"bonded": "Ru to 4 Ru; N to 1 Ru (×3); C to 1 Ru (×3); N to 2 Ru; O to 1 Ru", "bonded_on_the_clean_face": "Ru to 2 Ru; N to 1 Ru (×3); C to 1 Ru (×3); N to 2 Ru; O to 1 Ru", "bonds_to_the_slab_Å": {"Ru1–Ru(s)": [3.04, 3.04, 3.07, 3.08], "N6–Ru(s)": [2.07], "C7–Ru(s)": [2.17], "N12–Ru(s)": [2.0], "N21–Ru(s)": [2.16], "C22–Ru(s)": [2.23], "N27–Ru(s)": [2.06, 2.22], "C32–Ru(s)": [2.04], "O33–Ru(s)": [2.33]}, "own_bonds_Å": {"Ru1–N6": 2.11, "C2–N6": 1.47, "N6–C7": 1.4, "C7–C8": 1.5, "Ru1–N12": 2.41, "C7–N12": 1.44, "N12–C13": 1.47, "Ru1–N21": 2.22, "C17–N21": 1.47, "N21–C22": 1.44, "C22–C23": 1.51, "C22–N27": 1.38, "N27–C28": 1.48, "Ru1–C32": 1.96, "C32–O33": 1.23, "Ru1–C34": 1.85, "C34–O35": 1.16}, "bader_charge_e": -0.65, "bader_charges_e": {"Ru1": 0.84, "C2": 0.32, "N6": -1.01, "C7": 0.57, "C8": 0.02, "N12": -0.99, "C13": 0.31, "C17": 0.28, "N21": -0.96, "C22": 0.65, "C23": 0.02, "N27": -1.03, "C28": 0.29, "C32": 0.58, "O33": -1.08, "C34": 0.94, "O35": -1.11}, "work_function_eV": {"the_layer_alone": 6.59, "with_it": 5.02}, "wavenumbers_cm-1": "63 71 88 108 108 118 131 145 149 158 166 173 203 209 214 222 229 244 252 258 268 271 277 282 318 324 336 357 381 391 402 426 431 442 460 477 487 498 504 515 537 543 584 623 626 740 745 888 923 991 998 1001 1008 1053 1067 1068 1076 1078 1086 1088 1098 1122 1128 1197 1199 1284 1308 1357 1361 1369 1380 1391 1398 1401 1407 1417 1421 1423 1430 1435 1438 1445 1446 1450 1466 1499 1952 2780 2903 2920 2924 2930 2935 2945 2979 3009 3011 3018 3020 3039 3061 3070 3075 3077 3078", "to_the_nearest_spectators_Å": ["H29–O(l) 2.14", "H4–O(l) 2.25", "H15–O(l) 2.37"], "structure_Å": "Ru1 0.00 0.00 1.41; C2 0.11 2.78 2.92; H3 0.19 2.30 3.90; H4 -0.94 2.92 2.67; H5 0.61 3.76 2.96; N6 0.74 1.91 1.91; C7 2.12 1.65 1.97; C8 3.05 2.49 2.79; H9 2.85 3.56 2.66; H10 4.10 2.31 2.50; H11 2.96 2.26 3.87; N12 2.35 0.23 1.87; C13 3.01 -0.40 3.02; H14 3.16 -1.47 2.83; H15 4.00 0.04 3.20; H16 2.39 -0.28 3.92; C17 1.14 -2.74 1.58; H18 1.26 -3.79 1.22; H19 1.28 -2.74 2.67; H20 1.93 -2.14 1.11; N21 -0.17 -2.20 1.19; C22 -1.20 -3.06 1.71; C23 -0.90 -3.96 2.89; H24 -1.71 -4.67 3.04; H25 -0.78 -3.36 3.82; H26 0.02 -4.54 2.75; N27 -2.51 -2.73 1.46; C28 -3.54 -3.18 2.42; H29 -4.51 -2.77 2.11; H30 -3.62 -4.27 2.46; H31 -3.30 -2.79 3.42; C32 -1.88 0.44 1.08; O33 -2.91 0.67 1.71; C34 -0.42 -0.32 3.19; O35 -0.75 -0.55 4.27; Ru(s) -0.55 -1.88 -0.91; Ru(s) -1.84 0.55 -0.96; Ru(s) 2.68 -0.06 -0.08; Ru(s) 1.46 2.33 0.02; Ru(s) -1.83 -4.05 -0.19; Ru(s) -3.12 -1.68 -0.20; Ru(s) -4.37 0.77 -0.10; O(l) -5.14 -1.20 0.81; O(l) -2.28 3.35 0.90; O(l) 6.06 0.36 2.09"}, "doubts": ["Some of these results are doubtful; see the notes after them."], "notes_on_the_results": {"doubts": ["In rev-vdW-DF2 1 of 4 starts of Ru(Me-amd)2(CO)2* on the clean face didn't stay as they were. The lowest of those became Ru(Me-amd)(CO)2* + Me-amd*, 0.19 eV below the given state, which may be short-lived."]}, "run_times": ["a search for a fragment's layers with the learned potential PET-MAD (170 atoms): 7,143 s on 16 vCPUs (AMD EPYC).", "anneals by molecular dynamics, and relaxations with a learned potential, and not DFT (120 atoms): 60 s on one shared H100.", "relaxations with a learned potential, and not DFT, 2 runs (120 to 155 atoms): 2 to 4 s each on one shared H100.", "rev-vdW-DF2 relaxation of a slab in our DFT code, 10 runs (120 to 155 atoms): 223 to 2,180 s each on 16 vCPUs (AMD EPYC, Intel Xeon).", "rev-vdW-DF2 single point on a slab in our DFT code, with a search for lower electronic states, 6 runs (120 to 155 atoms): 83 to 3,082 s each on 16 vCPUs (AMD EPYC, Intel Xeon).", "a search for a fragment's poses with the learned potential PET-MAD (135 atoms): 2,408 s on 16 vCPUs (AMD EPYC).", "a search for a fragment's poses among spectators with the learned potential PET-MAD (155 atoms): 2,181 s on 16 vCPUs (AMD EPYC).", "a search for spectators' places around a held fragment with the learned potential PET-MAD (155 atoms): 301 s on 16 vCPUs (AMD EPYC).", "r²SCAN+rVV10 single point on a slab in our DFT code, with a search for lower electronic states, 4 runs (120 to 155 atoms): 340 to 4,172 s each on 16 vCPUs (AMD EPYC, Intel Xeon).", "optB88-vdW single point on a slab in our DFT code, with a search for lower electronic states, 4 runs (120 to 155 atoms): 77 to 2,785 s each on 16 vCPUs (AMD EPYC, Intel Xeon).", "RPBE single point on a slab in our DFT code, with a search for lower electronic states, 4 runs (120 to 155 atoms): 59 to 1,944 s each on 16 vCPUs (AMD EPYC, Intel Xeon).", "rev-vdW-DF2 force constants of an adsorbate by finite differences in our DFT code, 6 runs (155 atoms): 1,450 to 3,540 s each on 16 vCPUs (AMD EPYC, Intel Xeon).", "rev-vdW-DF2 relaxation with a molecule's height held in our DFT code, with the learned potential PET-MAD choosing the steps (155 atoms): 1,058 s on 16 vCPUs (AMD EPYC)."]}